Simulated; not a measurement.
{"material": "amorphous Al₅₉Si₂₂B₁₉ oxide", "family": "silicate glasses and oxynitrides", "design": {"base": "Al", "second": "B", "second_percent": 19, "third": "Si", "third_percent": 22, "fourth": null, "fourth_percent": 0, "nitrogen": 0}, "nominal_atomic_percent": {"Al": 22.61, "B": 7.28, "O": 61.69, "Si": 8.43}, "method": "One cell of this glass, which learned potentials quenched from the melt and DFT then relaxed. One cell's values scatter about the glass's. Springs kept the hot anions from pairing. So fast a quench leaves more disorder than a real glass has, and the composition may really crystallise or unmix. VASP then calculated the cells in r²SCAN+rVV10 at one k-point, without spin. A cell counts as relaxed if no force is over 0.15 eV/Å. A learned potential proposes how the ions follow a strain or a field, and directions in which it slides are pinned. That can leave one cell's modulus a fifth too high. The moduli are Voigt's averages, an upper bound. Neighbours are counted within 1.32 times the cation's usual distance to its three nearest anions, and their means are over the cations. The mean bond length averages each kind of bond's median. The formation energy is from the elements' crystals and molecules, whose runs had their own cutoff and k-meshes, with no correction. The electrons' responses are plain r²SCAN's. The spectrum is of independent electrons on a finer mesh, with the empty bands raised by HSE06's shift. Tauc's line is fitted where α is 30,000 to 200,000 per cm, and no gap is given where it ends well below the cells' lowest transitions. The index is at 633 nm, from ε∞ in a finite field, with that spectrum's dispersion.", "check_against_measurements": {"summary": "Against measurements on dense films and bulk glasses of oxides and oxynitrides, this method's mean error, and its root-mean-square error in a change, were: density 1% low and 5% (45 cases); Young's modulus 18% low and 21% (29 cases); index 1% high and 3% (34 cases); dielectric constant κ 3% low and 37% (76 cases); Tauc gap 13% low and 23% (31 cases, and 1 with no value). Over amorphous materials of all sorts, they were 1% high and 2% for 50 bond lengths, and 1% high and 13% for 53 coordination numbers. No formation energy or thermal conductivity was compared.", "properties": {"density": {"bar": "met", "least_change_taken_as_resolved": "12%"}, "Young's modulus": {"bar": "missed, with an error in a change of 21% (23% among films), against a bar of 11% and 64% for predicting no change", "least_change_taken_as_resolved": "26%"}, "refractive index": {"bar": "missed, with an error in a change of 4.1% among films, against a bar of 3.5% and 19% for predicting no change", "least_change_taken_as_resolved": "7%"}, "dielectric constant κ": {"bar": "missed, with an error in a change of 37% (45% among films), against a bar of 15% and 90% for predicting no change", "least_change_taken_as_resolved": "57%"}, "Tauc gap": {"bar": "missed, with an error in a change of 23%, against a bar of 9% and 39% for predicting no change", "least_change_taken_as_resolved": "26%"}, "mean bond length": {"bar": "missed, with an error in a change of 2.7% among films, against a bar of 2% and 22% for predicting no change", "least_change_taken_as_resolved": "4%"}, "mean coordination number": {"bar": "missed, with an error in a change of 13% (15% among films), against a bar of 10% and 69% for predicting no change", "least_change_taken_as_resolved": "17%"}}}, "atoms_in_the_cell": {"Al": 23, "B": 7, "O": 61, "Si": 8}, "density_g_per_cm3": 2.838, "youngs_modulus_gpa": 122.221, "mean_coordination": 4.421, "mean_bond_length_angstrom": 1.729, "formation_energy_ev_per_atom": -3.03, "static_dielectric_constant": 7.206, "refractive_index": 1.606, "tauc_gap_ev": 6.323, "bulk_modulus_gpa": 78.089, "shear_modulus_gpa": 49.317, "electronic_dielectric_constant": 2.546, "hse06_gap_between_levels_at_gamma_ev": 5.769, "failures": [], "structure_from_the_learned_potential": {"cubic_cell_side_angstrom": 10.373, "positions_angstrom": {"Al": [[5.946, 8.69, 9.833], [3.247, 8.492, 0.392], [6.886, 1.598, 9.233], [1.832, 3.085, 1.742], [8.737, 10.314, 3.675], [7.22, 5.13, 6.727], [2.647, 6.153, 4.765], [10.227, 8.721, 0.841], [8.697, 0.66, 6.896], [5.757, 6.502, 3.497], [9.019, 7.439, 3.262], [9.347, 3.293, 7.238], [8.157, 8.239, 6.151], [3.78, 1.318, 4.601], [1.73, 4.27, 7.274], [4.778, 3.589, 8.637], [2.457, 4.89, 9.825], [1.665, 0.6, 0.002], [3.46, 8.724, 3.211], [9.941, 5.944, 5.84], [4.54, 4.53, 5.525], [7.977, 10.118, 0.665], [7.783, 2.831, 1.688]], "B": [[10.068, 1.917, 3.182], [3.21, 0.523, 2.311], [8.041, 9.006, 8.788], [2.193, 7.043, 8.477], [4.113, 0.538, 9.089], [0.657, 2.651, 9.549], [6.459, 8.695, 2.569]], "O": [[4.267, 1.411, 2.825], [9.072, 8.667, 4.572], [0.757, 7.153, 5.835], [2.419, 8.005, 7.518], [7.581, 1.431, 0.541], [4.29, 4.894, 10.022], [7.134, 10.146, 9.238], [2.222, 1.276, 1.57], [5.058, 1.529, 8.77], [1.194, 9.829, 6.027], [8.125, 4.053, 2.905], [6.513, 8.623, 5.764], [4.444, 9.604, 9.463], [6.588, 9.112, 1.18], [4.662, 3.108, 4.451], [4.363, 5.947, 4.462], [3.712, 9.748, 1.62], [3.069, 3.709, 8.299], [4.877, 7.449, 0.214], [6.031, 3.026, 1.949], [2.64, 7.587, 2.054], [0.464, 2.916, 2.805], [2.802, 10.329, 3.658], [6.403, 3.353, 9.364], [6.887, 9.873, 3.41], [8.713, 9.346, 7.475], [2.812, 0.851, 9.121], [8.769, 1.643, 2.851], [5.184, 8.225, 3.167], [6.7, 5.486, 4.76], [0.106, 0.831, 4.048], [0.399, 3.286, 8.377], [2.303, 1.835, 5.458], [1.416, 9.277, 0.346], [7.829, 0.497, 5.352], [1.605, 3.275, 10.352], [0.186, 4.422, 6.347], [2.812, 4.854, 5.959], [8.578, 3.81, 0.365], [7.159, 7.938, 8.747], [6.774, 5.732, 10.151], [10.354, 7.296, 1.978], [10.144, 1.583, 6.436], [8.408, 6.555, 6.552], [8.121, 1.937, 7.9], [9.035, 9.018, 9.948], [0.203, 1.432, 9.917], [2.838, 7.997, 4.852], [5.063, 0.428, 5.354], [1.61, 5.379, 0.967], [8.209, 3.897, 5.736], [8.244, 4.606, 8.16], [1.486, 5.792, 3.565], [5.531, 4.492, 7.043], [7.303, 7.477, 2.855], [3.353, 3.736, 2.223], [5.379, 5.636, 2.045], [9.171, 9.603, 2.009], [1.645, 5.77, 8.33], [2.59, 7.224, 9.727], [9.221, 5.904, 4.2]], "Si": [[8.066, 4.691, 4.285], [6.398, 10.036, 5.017], [1.789, 8.351, 6.074], [5.319, 5.894, 0.489], [4.684, 3.018, 2.735], [7.608, 4.439, 9.672], [0.966, 0.969, 5.487], [1.469, 6.442, 2.12]]}}, "structure_relaxed_by_dft": {"cubic_cell_side_angstrom": 10.354, "positions_angstrom": {"Al": [[5.93, 8.674, 9.807], [3.239, 8.478, 0.388], [6.875, 1.598, 9.212], [1.814, 3.136, 1.743], [8.733, 10.294, 3.66], [7.209, 5.138, 6.724], [2.632, 6.152, 4.781], [10.211, 8.704, 0.831], [8.682, 0.662, 6.882], [5.741, 6.502, 3.505], [9.006, 7.416, 3.238], [9.321, 3.293, 7.211], [8.159, 8.22, 6.118], [3.772, 1.323, 4.595], [1.726, 4.245, 7.256], [4.777, 3.59, 8.621], [2.457, 4.863, 9.803], [1.65, 0.613, 0.012], [3.448, 8.72, 3.207], [9.941, 5.93, 5.812], [4.537, 4.533, 5.519], [7.964, 10.098, 0.649], [7.774, 2.815, 1.679]], "B": [[10.052, 1.929, 3.176], [3.192, 0.538, 2.303], [8.029, 8.97, 8.759], [2.186, 7.021, 8.475], [4.096, 0.54, 9.074], [0.63, 2.638, 9.527], [6.443, 8.682, 2.555]], "O": [[4.264, 1.411, 2.823], [9.075, 8.645, 4.547], [0.794, 7.121, 5.822], [2.418, 7.995, 7.526], [7.573, 1.428, 0.528], [4.29, 4.884, 10.006], [7.117, 10.118, 9.217], [2.198, 1.299, 1.574], [5.05, 1.528, 8.766], [1.183, 9.815, 6.032], [8.093, 4.032, 2.905], [6.513, 8.592, 5.73], [4.422, 9.58, 9.443], [6.575, 9.094, 1.166], [4.672, 3.108, 4.446], [4.348, 5.953, 4.47], [3.694, 9.739, 1.613], [3.065, 3.692, 8.29], [4.868, 7.436, 0.215], [6.023, 3.013, 1.919], [2.633, 7.573, 2.054], [0.463, 2.938, 2.817], [2.781, 10.321, 3.66], [6.399, 3.354, 9.354], [6.88, 9.863, 3.394], [8.702, 9.326, 7.447], [2.796, 0.861, 9.111], [8.755, 1.638, 2.835], [5.167, 8.222, 3.162], [6.683, 5.483, 4.764], [0.109, 0.835, 4.044], [0.384, 3.272, 8.35], [2.306, 1.846, 5.466], [1.416, 9.266, 0.34], [7.823, 0.49, 5.337], [1.588, 3.257, 10.327], [0.189, 4.408, 6.32], [2.812, 4.841, 5.956], [8.59, 3.799, 0.37], [7.131, 7.907, 8.711], [6.781, 5.725, 10.16], [10.336, 7.274, 1.957], [10.121, 1.589, 6.423], [8.414, 6.545, 6.529], [8.098, 1.937, 7.883], [9.017, 8.977, 9.921], [0.172, 1.416, 9.895], [2.848, 8.002, 4.85], [5.053, 0.429, 5.35], [1.617, 5.326, 0.991], [8.189, 3.888, 5.734], [8.239, 4.607, 8.149], [1.476, 5.784, 3.574], [5.524, 4.493, 7.04], [7.288, 7.459, 2.848], [3.353, 3.733, 2.224], [5.361, 5.623, 2.059], [9.157, 9.581, 1.995], [1.636, 5.746, 8.317], [2.571, 7.19, 9.734], [9.202, 5.891, 4.182]], "Si": [[8.044, 4.679, 4.28], [6.385, 10.016, 5.0], [1.801, 8.345, 6.075], [5.315, 5.884, 0.501], [4.686, 3.017, 2.729], [7.611, 4.433, 9.664], [0.969, 0.974, 5.483], [1.466, 6.422, 2.123]]}}, "run_times": ["melt and quench on the learned potential PET-MAD-S 1.6 (with VASP's single points, to correct its pressure), 6 runs (99 to 102 atoms): 7,886 to 8,483 s each on 4 vCPUs (AMD EPYC).", "r²SCAN+rVV10 relaxation in VASP, 6 runs (99 to 102 atoms): 279 to 523 s each on 16 vCPUs (AMD EPYC, Intel Xeon).", "r²SCAN response to a field in VASP, 4 runs (99 to 102 atoms): 421 to 1,590 s each on 16 vCPUs (AMD EPYC, Intel Xeon).", "r²SCAN+rVV10 force constants in VASP, 4 runs (99 to 102 atoms): 313 to 866 s each on 16 vCPUs (AMD EPYC, Intel Xeon).", "r²SCAN+rVV10 elastic constants in VASP, 6 runs (99 to 102 atoms): 486 to 1,091 s each on 16 vCPUs (AMD EPYC, Intel Xeon).", "HSE06 levels in VASP, 4 runs (99 to 102 atoms): 101 to 163 s each on 16 vCPUs (AMD EPYC, Intel Xeon).", "r²SCAN optical spectrum in VASP, 4 runs (99 to 102 atoms): 418 to 602 s each on 16 vCPUs (AMD EPYC, Intel Xeon)."]}